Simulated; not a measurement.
{"formula": "KRhO3", "space_group": "R-3", "property": "magnetic ground state among collinear orders", "method": {"name": "r²SCAN", "program": "dft", "known_error": "On insulators without a U in our tests, it told rightly whether a magnet has a net moment or is an antiferromagnet in 124 of 135, missed measured ordered moments by 0.4 μB on average, and gave an order to 9 of 22 that really have none. Its competing phases and elements may have used any of our builds. Put on one zero, their energies agreed within 0.13 meV per atom in nine of ten, but about one magnetic run in fifty ended in another state."}, "notes": ["The moments are spins alone, and a site's is that within a sphere whose radius is about 0.4 of its atom's shortest bond. That holds only a third to three quarters of a 4d or 5d ion's spin."], "caution": "Some of these results are doubtful; see the notes after them.", "structure": {"cell": {"a": 5.316, "c": 17.695}, "sites": [["K", "6c", 0, 0, 0.1393], ["Rh", "6c", 0, 0, 0.3342], ["O", "18f", 0.0024, 0.4065, 0.9382]], "relaxed_in": "r²SCAN", "starting_structure": "a calculated one from the Alexandria database"}, "values": {"magnetic_order": "antiferromagnetic", "kind_of_order_is_decided_in_this_method": true, "net_moment_μB_per_formula_unit": 0.0, "site_moments_μB": {"Rh": [0.49, -0.49]}, "list_of_orders": [{"order": "the ground state's order (spins opposed in all of the Rh–Rh pairs at 3.07 Å and all at 5.86 Å)", "energy_meV_per_magnetic_atom": -14.0}, {"order": "spins opposed in all of the Rh–Rh pairs at 3.07 Å and none at 5.86 Å", "energy_meV_per_magnetic_atom": -14.0}, {"order": "no moments", "energy_meV_per_magnetic_atom": 0}]}, "ground_state": {"method": "r²SCAN", "program": "dft", "energy_above_hull_meV_per_atom": 44}, "notes_on_the_results": {"notes": ["By their coarse meshes of k-points, the list's energies can be several meV off.", "Spins are opposed in all of the Rh–Rh pairs at 3.07 Å. The spins form alternating (101) layers, 1.5 to 3.0 Å apart.", "This is the lowest state found from 11 collinear starts. The list's distances and energies, per Rh, are from rougher runs with fewer k-points, on the structure relaxed from parallel spins. With the two compared states relaxed and with the full k-points, this state lies 14.9 meV per Rh below the state without moments.", "Without a U, the gap in r²SCAN of a compound with moments on an open d shell can be several times too narrow.", "The ground state leaves out spin–orbit coupling, which is strong on Rh, and can change or remove the moments, and with them the order and any gap."]}}